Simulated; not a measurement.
{"formula": "Zr2Te", "space_group": "C2/m", "property": "orbital make-up of the electronic states", "method": {"name": "r²SCAN, with Löwdin's projections of the states", "program": "our DFT code", "known_error": "In our tests on 61 crystals, our DFT code and VASP agreed within 0.05 eV on a centre and 1 point on a share nine times in ten, but another choice of orbitals often changes a share by 10 to 60% of itself, and typically moves a centre by 0.1 eV, or by 0.3 for an early metal's d and 0.7 for a metal's p."}, "notes": ["Our DFT code projects the states on free atoms' orbitals, made orthogonal by Löwdin's method, and our own script averages over energy, so counts and shares are approximate.", "A shell's centre is the mean energy of the middle 80% of its filled states, over all its element's atoms, and its marks are the means around their 10% and 90% points. Its count includes its share of the bonds, so a formally empty shell has one too.", "Energies are from the Fermi level, and states are counted down to −17 eV. A shell may have gaps between its marks, so its centre is a mean and needn't be a level. Weight in a distant band can pull a mark far out, and the centre too.", "Densities of states are of both spins, and are converged to about 5%, except beside narrow peaks and in dips. Those at the Fermi level are averaged over about 0.1 eV, so beside a steep edge they take in its tail.", "The rest of the states lies in shells that aren't named, such as most elements' outer s, or in no orbital, as between the atoms. Most metals' empty p shells aren't projected on, so their neighbours' counts and shares take in part of that weight.", "These states are calculated without spin–orbit coupling, which would split Te 5p."], "caution": "The crystal's structure or ground state is in some doubt; see the notes after the results.", "values": {"filled_shells": {"Zr 4d": {"electrons_per_atom": 3.2, "centre_eV": -1.98, "lower_mark_eV": -5.7, "upper_mark_eV": -0.4}, "Te 5s": {"electrons_per_atom": 1.6, "centre_eV": -13.07, "lower_mark_eV": -13.7, "upper_mark_eV": -10.9}, "Te 5p": {"electrons_per_atom": 4.3, "centre_eV": -4.93, "lower_mark_eV": -6.4, "upper_mark_eV": -2.8}}, "states_at_the_fermi_level_per_eV_per_atom": 0.49, "mean_states_per_eV_per_atom_in_ranges_from_the_fermi_level": {"−1.5 to 0 eV": 0.74, "−0.3 to 0 eV": 0.53, "0 to 0.3 eV": 0.53, "0 to 1.5 eV": 0.98}, "shares_at_the_fermi_level_percent": {"Zr 4d": 90, "Te 5p": 3, "the rest": 6}, "states_at_the_fermi_level_per_eV_per_atom_of_its_element": {"Zr 4d": 0.66, "Te 5s": 0.007, "Te 5p": 0.046}}, "structure": {"cell": {"a": 10.863, "b": 3.677, "c": 7.882, "beta": 117.05}, "sites": [["Zr", "4i", 0.0488, 0, 0.3282], ["Zr", "4i", 0.3584, 0, 0.9711], ["Te", "4i", 0.3273, 0, 0.3326]], "relaxed_in": "r²SCAN", "starting_structure": "a calculated one from the Alexandria database"}, "ground_state": {"method": "r²SCAN", "program": "our DFT code", "energy_above_hull_meV_per_atom": 94, "magnetic_order": "none"}, "notes_on_the_results": {"notes": ["Within 1.5 eV of the Fermi level the density of states, per eV and atom and averaged over about 0.1 eV, is highest (1.34) at +1.10 eV. Within 1.5 eV of the Fermi level it is lowest (0.40) at −0.80 eV.", "The remaining notes are on the crystal's structure and ground state.", "The crystal lies 94 meV per atom above another structure of this formula, one built by analogy with a form of Zr₂Se, in space group Pnnm.", "Another structure of this formula, one from the Materials Project in space group Pnma, lies 92 meV per atom below the crystal."]}, "run_times": {"this_property": ["Our DFT code, r²SCAN single point with density of states (6 atoms, 11×11×11 k-mesh, 20×20×20 k-mesh for the density of states): 47 s on 16 vCPUs (AMD EPYC)."]}}